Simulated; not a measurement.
{"molecule": "BiPh2", "what": "The cross section and rate for the ionisation of diphenylbismuth by electrons, with its polarisability, in the gas", "formula": "C12H10Bi", "ligands": {"Ph": "phenyl"}, "about": "Each species is calculated as one molecule in vacuum, in its lowest form found. Molecules are chosen to fill series, and some have never been made.", "series": ["The ions of MPh2, in the gas", "The ions of BiX2, in the gas", "The ions of BiPhₙ, in the gas"], "method": {"structure": "The lowest form found of the neutral, a doublet, from starts that the learned potential OrbMol-v2 proposed. It was relaxed in ωB97X-D3(BJ), in PySCF.", "cross_section": "The binary-encounter-Bethe (BEB) model of Kim and Rudd (Phys. Rev. A 50, 3954), a formula with no fitted constant, on the binding and kinetic energies of Hartree–Fock orbitals from PySCF 2.15.1. Those are in def2-TZVP. The level with the largest share (93%) of the orbital that ωB97X-D3(BJ)'s ion lacks is moved to ωB97M-V's vertical ionisation energy, as is any that lies above that, and the others keep Hartree–Fock's energies, which are often too deep. The rates depend strongly on those levels, so they're rougher than the peak. It's the total over all the ions that a collision gives, but leaves out excitation followed by autoionisation. Orbitals of like energies are listed together. Atoms beyond Ne have that basis uncontracted, and SBKJC core potentials, after Huo and Kim (Chem. Phys. Lett. 319, 576). Ionisation from those cores is left out.", "on_G₀W₀'s_levels": "The same sum, on ωB97X-D3(BJ)'s orbitals in that basis, with their binding energies from PySCF's G₀W₀ (density-fitted, by analytic continuation), and with no level moved. Each estimates a band of the photoelectron spectrum, without spin–orbit coupling, though beyond about 20 eV a real band often breaks up into satellites. Levels that DFT puts deeper than 40 eV only keep DFT's energies, and are marked so. A level's make-up is Löwdin's, in the free atoms' orbitals. Each spin has levels of its own, which only roughly stand for the ion's multiplets.", "dipole_and_polarisability": "ωB97M-V without its VV10 term, in PySCF, with all electrons in x2c-TZVPPall and diffuse functions. The polarisability is the electronic part alone, from the dipole in small static fields."}, "checks_against_measurements": ["On 13 measured peak cross sections of main-group molecules (etchants, CO2 and halides of Si, Ga, Ge and Sn), BEB on Hartree–Fock's levels is off by a mean of 1.54 Å² (20.6%), and it misses the limits that were set beforehand (20% in values, 50% in their differences, and 85% of those with the right sign). Its mean signed error is -9.8%, and its largest is 3.71 Å². Its differences between related molecules are 38% off, and 10 of the 11 that are clearly not zero have the right sign. On those 13, BEB on G₀W₀'s levels is off by 22.7%, and misses the limits too. On 7 more (alcohols, oxides of nitrogen and C2H2), which are too few to judge, the two are off by 12.5% and 20.6%, or 16.1% and 19.5% with a rough value for SiMe4.", "The rates, and the cross sections away from the peak, aren't checked.", "On 240 measured photoelectron bands up to 20 eV, of 50 small closed-shell molecules with no metal (matched in order), G₀W₀ is off by a mean of 0.24 eV (1.6%) and at most 1.0 eV, which passes the limit of 3% that was set beforehand. On 58 measured first bands of closed shells, many with heavy atoms, G₀W₀ is off by a mean of 0.15 eV (1.3%) and at most 0.5 eV, which passes the limit of 3% that was set beforehand. Radicals' aren't checked.", "On 16 measured polarisabilities (of hydrides, halides, three metallocenes and OsO4), ωB97M-V is off by a mean of 0.31 Å³ (3.6%), which passes the limit of 6% that was set beforehand, as do its trends. It had no case like this one, so this counts as unchecked."], "vertical_ionisation_energy_eV": {"ωB97M-V": 6.82, "PBE0-D3(BJ)": 6.7, "r²SCAN-D4": 6.71, "B2GP-PLYP-D3(BJ)": 6.63}, "Hartree–Fock_orbitals_[binding_eV,kinetic_eV,electrons]": [[7.7, 15.3, 1, "moved to the ionisation energy"], [9.3, 27.3, 1], [9.5, 27.6, 2], [9.5, 29.4, 2], [9.8, 27.1, 4], [10.0, 25.9, 1], [10.7, 30.6, 1], [11.2, 34.1, 1], [13.3, 36.9, 4], [13.7, 25.0, 4], [14.3, 33.8, 2], [14.8, 33.6, 2], [15.8, 32.1, 4], [16.7, 39.2, 4], [16.8, 33.1, 4], [18.0, 26.6, 1], [18.7, 26.7, 3], [19.7, 21.2, 1], [20.3, 23.7, 1], [22.0, 39.0, 4], [22.3, 37.4, 3], [22.7, 29.1, 1], [27.4, 42.0, 8], [31.1, 39.0, 4], [305.6, 435.9, 24]], "BEB_cross_section_Å²": {"8 eV": 0.303, "10 eV": 1.05, "12 eV": 3.15, "15 eV": 6.48, "20 eV": 12.5, "30 eV": 21.3, "50 eV": 28.3, "70 eV": 29.5, "100 eV": 28.4, "200 eV": 22.1, "500 eV": 12.8, "1000 eV": 7.71}, "its_peak": {"eV": 70, "Å²": 29.5}, "BEB_rate_coefficient_for_Maxwellian_electrons_m³_per_s": {"kT = 2 eV": {"value": 1.7e-15, "with_the_methods'_highest_and_lowest_ionisation_energies": [1.7e-15, 1.8e-15]}, "kT = 3 eV": {"value": 9.9e-15, "with_the_methods'_highest_and_lowest_ionisation_energies": [9.9e-15, 1e-14]}, "kT = 5 eV": {"value": 5.1e-14, "with_the_methods'_highest_and_lowest_ionisation_energies": [5.1e-14, 5.2e-14]}, "kT = 10 eV": {"value": 2.3e-13, "with_the_methods'_highest_and_lowest_ionisation_energies": [2.3e-13, 2.3e-13]}}, "on_G₀W₀'s_levels": {"G₀W₀_levels_[binding_eV,kinetic_eV,electrons,make-up]": [[7.1, 16.3, 1, "77% Bi 6p, 21% C 2p"], [8.9, 28.4, 2, "70% C 2p"], [9.1, 29.9, 4, "97% C 2p"], [9.3, 28.5, 2, "84% C 2p"], [9.5, 27.0, 2, "73% C 2p, 20% Bi 6p"], [10.0, 33.0, 2, "66% C 2p, 22% Bi 6p"], [12.1, 38.0, 4, "69% C 2p, 29% H 1s"], [12.5, 27.1, 2, "90% C 2p"], [12.7, 28.0, 2, "84% C 2p"], [12.8, 32.3, 2, "74% C 2p"], [13.3, 32.6, 2, "74% C 2p"], [14.3, 33.0, 4, "72% C 2p, 25% H 1s"], [14.8, 39.5, 4, "94% C 2p"], [15.2, 34.6, 4, "47% C 2p, 34% H 1s"], [16.6, 27.7, 2, "50% C 2p, 24% H 1s"], [16.9, 26.6, 2, "61% C 2p, 26% H 1s"], [17.8, 25.0, 1, "50% C 2p, 24% Bi 6s"], [18.1, 29.1, 1, "49% C 2p, 21% Bi 6s"], [19.2, 39.8, 4, "52% C 2p, 30% C 2s"], [19.4, 30.5, 1, "45% C 2p, 24% C 2s"], [19.5, 38.8, 2, "51% C 2p, 30% C 2s"], [19.6, 25.9, 1, "40% C 2p, 34% Bi 6s"], [23.3, 42.4, 8, "59% C 2s, 28% C 2p"], [26.1, 39.5, 4, "72% C 2s"], [279.7, 435.4, 24, "99% C 1s", "DFT's"]], "BEB_cross_section_Å²": {"8 eV": 0.206, "10 eV": 1.37, "12 eV": 3.77, "15 eV": 8.02, "20 eV": 15.4, "30 eV": 25.5, "50 eV": 32.9, "70 eV": 33.9, "100 eV": 32.3, "200 eV": 24.9, "500 eV": 14.3, "1000 eV": 8.6}, "its_peak": {"eV": 66, "Å²": 34.0}, "BEB_rate_coefficient_for_Maxwellian_electrons_m³_per_s": {"kT = 2 eV": 2e-15, "kT = 3 eV": 1.2e-14, "kT = 5 eV": 6.2e-14, "kT = 10 eV": 2.7e-13}, "agreement": "Its first level, at 7.08 eV, is 2% above ωB97M-V's vertical ionisation energy without its spin–orbit shift. Its peak is 15% above that on Hartree–Fock's levels, and its rate at kT = 3 eV is 20% above theirs."}, "in_ωB97M-V": {"dipole_moment_D": 0.18, "mean_polarisability_Å³": 28.8}, "atoms_in_ωB97X-D3(BJ)_Å": "Bi 0.000 0.000 0.000; C -0.265 -3.179 -0.101; C 0.129 -4.503 0.105; C 1.388 -4.786 0.642; C 2.251 -3.740 0.974; C 1.855 -2.416 0.767; C 0.596 -2.119 0.223; H -1.254 -2.972 -0.521; H -0.552 -5.320 -0.152; H 1.696 -5.823 0.803; H 3.238 -3.955 1.394; H 2.544 -1.606 1.031; C -0.888 -1.269 -2.791; C -1.657 -1.400 -3.950; C -2.770 -0.580 -4.151; C -3.111 0.374 -3.190; C -2.341 0.504 -2.032; C -1.224 -0.317 -1.816; H -0.019 -1.917 -2.647; H -1.383 -2.146 -4.702; H -3.372 -0.684 -5.059; H -3.982 1.019 -3.342; H -2.623 1.256 -1.286", "run_times": ["ωB97X-D3(BJ) relaxations of a neutral species, with its vibrations, and its single points in four functionals and with spin–orbit coupling, and its ions at that structure, its Hartree–Fock orbitals and its dipole in small fields, in PySCF (23 atoms): 2,014 s on 16 vCPUs (Intel Xeon).", "ωB97X-D3(BJ) single points of a neutral and its cation, with the neutral's Hartree–Fock orbitals and G0W0 levels, in PySCF (23 atoms): 477 s on 16 vCPUs (AMD EPYC)."]}